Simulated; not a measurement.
{"film": "amorphous In–Zn oxide (In:Zn = 2:1)", "defect": "one added H", "method": "Plane-wave PAW DFT in VASP 6.6.1, with the potentials In_d, Ga_d_GW, Zn, O and H, at 450 eV, in a periodic amorphous cell of about 72 metal atoms, made self-consistent at the one k-point (¼, ¼, ¼). Each run begins with a rough one in PBEsol, which in a charged cell gives a BRMIX warning, as it starts from neutral atoms. Every run is a single point at a structure that r²SCAN relaxed in our DFT code, in a cell that a learned potential had quenched. A defect's structure is a minimum from a search about one site. It needn't be the lowest there, nor its charge the stable one. The cell has one defect for about 100 O, and a uniform background cancels any charge. Its O are matched to the perfect film's by the least movement, which also names any vacant site, and a distance from the defect is from the nearest of that site and its H. r²SCAN and LAK are meta-GGAs, and HSE06 is a screened hybrid. A quadrupole coupling, as NMR sees it, is C_Q = eQV_zz/h, where V_zz is the largest principal value in size of the electric field gradient at the nucleus, with the atoms at rest and no spin. η is that tensor's asymmetry, from 0 to 1, and near 1 the sign of C_Q means little. Q is 2.85783 for ²H, −25.58 for ¹⁷O, 772 for ¹¹⁵In, 107 for ⁷¹Ga and 122 for ⁶⁷Zn, in mb (Pyykkö, Mol. Phys. 116, 1328, 2018), the last good to 8%. The cores are frozen, so their polarisation is left out. The atoms described are any H, any hydroxyl's O, the nearest metal to any H on metal and, where electrons are trapped, the nearby metal or pair of metals whose spheres gain most s electrons in r²SCAN. Beside an H, those must also match the metals that hold the electrons in our DFT code. If that leaves no O or no metal, the most changed one is added, which is that within 4 Å whose 1s level the defect moves most, up or down. In, Ga and Zn count as bonded to O within 2.65, 2.35 and 2.5 Å, and to H within 2.45, 2.2 and 2.25, and H to O within 1.3. Sites with no such form, which can be most of them, give no value. Two sites that lead to one form count once, and a quantity is over those that have it in all its methods.", "film's_making": "The film is modelled by 8 cubic, periodic and stoichiometric cells of 168 atoms, with no surface and no hydrogen of their own. A learned potential cooled each from a melt, at 30 K/ps from 1,900 to 700 K, at no pressure. Most compositions were cooled more slowly, but those like this one then tend to crystallise. r²SCAN relaxed the cells to zero pressure, though a cube keeps a shear stress of about 1 GPa, and aged them: it put a vacancy (neutral, and +2) or a proton at each O, or a hydride beside each metal atom, relaxed, undid that and relaxed again, and kept any form that was over 0.04 eV lower with no O–O or metal–metal bond. A wider search can still find lower ones. A sputtered or ALD film isn't made so, and its structure may differ.", "known_errors": "Against PySCF's r²SCAN with all electrons in 11 small molecules, the gradients at In, Ga and Zn were on average 10 to 12% too small with the usual potentials, and 2 to 4% with semicore ones, which free the next s and p shells. With either they were about 4% too small at O, and 3% too large at H. In four cells of amorphous InGaZnO₄, semicore potentials raised In's by 10%, Ga's by 9% and Zn's by 4%. No value here is corrected for that. In five defects' cells with the usual potentials, a cutoff of 600 eV or four k-points moved an element's in r²SCAN by under 1% on average. No larger cell was tried, and no second code has repeated a film.", "lab_check": "Against seven measured couplings of Zn, Ga and O in crystalline oxides and hydroxides, r²SCAN's median miss was 20%, which misses our bar of 15%, LAK's 20% and HSE06's 18%. r²SCAN's were 20 to 26% too small at three Ga, 43% at the one Zn, and up to 17% too large at three O. With semicore potentials, which we tried afterwards, its median miss was 18%. We found none at In or H, or in a film.", "summary_of": "Quadrupole couplings", "density_g/cm³": 6.48, "cells": 8, "the size of ²H's C_Q at a hydroxyl's H at charge +1, in MHz": {"values": 32, "how_many_of_those_are_of_a_form_that": {"leaves a lasting rearrangement of the film": 10, "lies over another that a wider search found at its site": 4, "relaxes to another structure in HSE06": 2}, "mean": {"r²SCAN": 0.234, "LAK": 0.233, "HSE06": 0.235}, "standard_deviation": {"r²SCAN": 0.04, "LAK": 0.042, "HSE06": 0.041}, "most": {"r²SCAN": 0.303, "LAK": 0.304, "HSE06": 0.305}, "mean_by_the_atom's_neighbours,_or_for_a_hydroxyl's_H_by_its_O's": {"In2 (5 values)": {"r²SCAN": 0.211, "LAK": 0.209, "HSE06": 0.212}, "In2Zn (10 values)": {"r²SCAN": 0.227, "LAK": 0.225, "HSE06": 0.227}, "In3 (10 values)": {"r²SCAN": 0.241, "LAK": 0.239, "HSE06": 0.242}, "InZn (3 values)": {"r²SCAN": 0.266, "LAK": 0.266, "HSE06": 0.268}, "InZn2 (4 values)": {"r²SCAN": 0.244, "LAK": 0.243, "HSE06": 0.245}}}, "the size of ²H's C_Q at a hydroxyl's H at charge −1 (with two electrons trapped on metals), in MHz": {"values": 33, "how_many_of_those_are_of_a_form_that": {"leaves a lasting rearrangement of the film": 18, "is of a sort that in HSE06 is almost never as stable as charge +1, except in Ga-rich films with no In": 33, "is shallow in r²SCAN, and may ionise in a larger cell": 28, "lies over another that a wider search found at its site": 8, "relaxes to another structure in HSE06": 4}, "mean": {"r²SCAN": 0.248, "LAK": 0.247, "HSE06": 0.25}, "standard_deviation": {"r²SCAN": 0.027, "LAK": 0.028, "HSE06": 0.028}, "least": {"r²SCAN": 0.196, "LAK": 0.194, "HSE06": 0.197}, "most": {"r²SCAN": 0.306, "LAK": 0.307, "HSE06": 0.309}, "mean_by_the_atom's_neighbours,_or_for_a_hydroxyl's_H_by_its_O's": {"In2 (6 values)": {"r²SCAN": 0.25, "LAK": 0.249, "HSE06": 0.251}, "In2Zn (7 values)": {"r²SCAN": 0.248, "LAK": 0.246, "HSE06": 0.249}, "In3 (6 values)": {"r²SCAN": 0.232, "LAK": 0.231, "HSE06": 0.234}, "InZn (3 values)": {"r²SCAN": 0.222, "LAK": 0.22, "HSE06": 0.223}, "InZn2 (9 values)": {"r²SCAN": 0.26, "LAK": 0.259, "HSE06": 0.261}}}, "the size of ²H's C_Q at an H on metal at charge −1, in MHz": {"values": 33, "how_many_of_those_are_of_a_form_that": {"is of a sort that usually isn't the lowest at this charge": 33, "lies over another that a wider search found at its site": 1, "relaxes to another structure in HSE06": 2, "leaves a lasting rearrangement of the film": 10, "is shallow in r²SCAN, and may ionise in a larger cell": 1}, "mean": {"r²SCAN": 0.053, "LAK": 0.055, "HSE06": 0.054}, "standard_deviation": {"r²SCAN": 0.016, "LAK": 0.016, "HSE06": 0.016}, "least": {"r²SCAN": 0.019, "LAK": 0.02, "HSE06": 0.02}, "most": {"r²SCAN": 0.084, "LAK": 0.087, "HSE06": 0.085}, "mean_by_the_atom's_neighbours,_or_for_a_hydroxyl's_H_by_its_O's": {"In2 (13 values)": {"r²SCAN": 0.055, "LAK": 0.058, "HSE06": 0.057}, "InZn (9 values)": {"r²SCAN": 0.057, "LAK": 0.058, "HSE06": 0.059}, "Zn2 (4 values)": {"r²SCAN": 0.057, "LAK": 0.059, "HSE06": 0.059}}}, "the size of ¹¹⁵In's C_Q at a metal with a share of the trapped electrons at charge −1 (with two electrons trapped on metals), in MHz": {"values": 49, "how_many_of_those_are_of_a_form_that": {"leaves a lasting rearrangement of the film": 29, "is of a sort that in HSE06 is almost never as stable as charge +1, except in Ga-rich films with no In": 49, "is shallow in r²SCAN, and may ionise in a larger cell": 40, "lies over another that a wider search found at its site": 12, "relaxes to another structure in HSE06": 6}, "mean": {"r²SCAN": 227, "LAK": 235, "HSE06": 242}, "standard_deviation": {"r²SCAN": 88, "LAK": 91, "HSE06": 94}, "least": {"r²SCAN": 81, "LAK": 92, "HSE06": 86}, "most": {"r²SCAN": 440, "LAK": 451, "HSE06": 462}, "mean_by_the_atom's_neighbours,_or_for_a_hydroxyl's_H_by_its_O's": {"3 O (10 values)": {"r²SCAN": 271, "LAK": 276, "HSE06": 287}, "4 O (32 values)": {"r²SCAN": 227, "LAK": 236, "HSE06": 243}, "5 O (7 values)": {"r²SCAN": 164, "LAK": 171, "HSE06": 176}}}, "the size of ¹¹⁵In's C_Q at the most changed metal within 4 Å at charge +1, in MHz": {"values": 18, "how_many_of_those_are_of_a_form_that": {"leaves a lasting rearrangement of the film": 6, "lies over another that a wider search found at its site": 3}, "mean": {"r²SCAN": 243, "LAK": 242, "HSE06": 257}, "standard_deviation": {"r²SCAN": 72, "LAK": 72, "HSE06": 76}, "least": {"r²SCAN": 123, "LAK": 122, "HSE06": 130}, "most": {"r²SCAN": 398, "LAK": 396, "HSE06": 419}, "mean_by_the_atom's_neighbours,_or_for_a_hydroxyl's_H_by_its_O's": {"5 O (11 values)": {"r²SCAN": 260, "LAK": 258, "HSE06": 274}, "6 O (6 values)": {"r²SCAN": 217, "LAK": 217, "HSE06": 229}}}, "the size of ¹¹⁵In's C_Q at the nearest metal to an H on metal at charge −1, in MHz": {"values": 17, "how_many_of_those_are_of_a_form_that": {"is of a sort that usually isn't the lowest at this charge": 17, "relaxes to another structure in HSE06": 2, "leaves a lasting rearrangement of the film": 6}, "mean": {"r²SCAN": 249, "LAK": 248, "HSE06": 260}, "standard_deviation": {"r²SCAN": 74, "LAK": 75, "HSE06": 79}, "least": {"r²SCAN": 153, "LAK": 151, "HSE06": 158}, "most": {"r²SCAN": 399, "LAK": 398, "HSE06": 418}, "mean_by_the_atom's_neighbours,_or_for_a_hydroxyl's_H_by_its_O's": {"4 O and 1 H (3 values)": {"r²SCAN": 271, "LAK": 271, "HSE06": 285}, "5 O and 1 H (14 values)": {"r²SCAN": 244, "LAK": 243, "HSE06": 255}}}, "the size of ¹⁷O's C_Q at a hydroxyl's O at charge +1, in MHz": {"values": 32, "how_many_of_those_are_of_a_form_that": {"leaves a lasting rearrangement of the film": 10, "lies over another that a wider search found at its site": 4, "relaxes to another structure in HSE06": 2}, "mean": {"r²SCAN": 5.23, "LAK": 5.47, "HSE06": 5.28}, "standard_deviation": {"r²SCAN": 0.95, "LAK": 0.97, "HSE06": 0.94}, "most": {"r²SCAN": 7.23, "LAK": 7.6, "HSE06": 7.23}, "mean_by_the_atom's_neighbours,_or_for_a_hydroxyl's_H_by_its_O's": {"In2 (5 values)": {"r²SCAN": 5.21, "LAK": 5.25, "HSE06": 5.36}, "In2Zn (10 values)": {"r²SCAN": 4.9, "LAK": 5.16, "HSE06": 4.93}, "In3 (10 values)": {"r²SCAN": 5.43, "LAK": 5.73, "HSE06": 5.41}, "InZn (3 values)": {"r²SCAN": 6.07, "LAK": 6.16, "HSE06": 6.19}, "InZn2 (4 values)": {"r²SCAN": 4.98, "LAK": 5.31, "HSE06": 5.02}}}, "the size of ¹⁷O's C_Q at a hydroxyl's O at charge −1 (with two electrons trapped on metals), in MHz": {"values": 33, "how_many_of_those_are_of_a_form_that": {"leaves a lasting rearrangement of the film": 18, "is of a sort that in HSE06 is almost never as stable as charge +1, except in Ga-rich films with no In": 33, "is shallow in r²SCAN, and may ionise in a larger cell": 28, "lies over another that a wider search found at its site": 8, "relaxes to another structure in HSE06": 4}, "mean": {"r²SCAN": 5.41, "LAK": 5.73, "HSE06": 5.43}, "standard_deviation": {"r²SCAN": 0.8, "LAK": 0.8, "HSE06": 0.79}, "least": {"r²SCAN": 4.08, "LAK": 4.37, "HSE06": 4.1}, "most": {"r²SCAN": 7.53, "LAK": 7.92, "HSE06": 7.49}, "mean_by_the_atom's_neighbours,_or_for_a_hydroxyl's_H_by_its_O's": {"In2 (6 values)": {"r²SCAN": 5.56, "LAK": 5.87, "HSE06": 5.58}, "In2Zn (7 values)": {"r²SCAN": 5.29, "LAK": 5.62, "HSE06": 5.27}, "In3 (6 values)": {"r²SCAN": 4.98, "LAK": 5.32, "HSE06": 4.99}, "InZn (3 values)": {"r²SCAN": 4.7, "LAK": 5.0, "HSE06": 4.75}, "InZn2 (9 values)": {"r²SCAN": 5.76, "LAK": 6.05, "HSE06": 5.79}}}, "the size of ¹⁷O's C_Q at the most changed O within 4 Å at charge −1, in MHz": {"values": 33, "how_many_of_those_are_of_a_form_that": {"is of a sort that usually isn't the lowest at this charge": 33, "lies over another that a wider search found at its site": 1, "relaxes to another structure in HSE06": 2, "leaves a lasting rearrangement of the film": 10, "is shallow in r²SCAN, and may ionise in a larger cell": 1}, "mean": {"r²SCAN": 3.41, "LAK": 3.19, "HSE06": 3.59}, "standard_deviation": {"r²SCAN": 1.21, "LAK": 1.12, "HSE06": 1.28}, "least": {"r²SCAN": 1.13, "LAK": 1.03, "HSE06": 1.21}, "most": {"r²SCAN": 5.62, "LAK": 5.18, "HSE06": 5.91}, "mean_by_the_atom's_neighbours,_or_for_a_hydroxyl's_H_by_its_O's": {"In2Zn (4 values)": {"r²SCAN": 4.69, "LAK": 4.38, "HSE06": 4.91}, "In2Zn2 (4 values)": {"r²SCAN": 3.31, "LAK": 3.15, "HSE06": 3.48}, "In3 (6 values)": {"r²SCAN": 4.46, "LAK": 4.11, "HSE06": 4.75}, "In3Zn (10 values)": {"r²SCAN": 2.66, "LAK": 2.52, "HSE06": 2.77}, "In4 (4 values)": {"r²SCAN": 3.0, "LAK": 2.81, "HSE06": 3.17}, "InZn2 (3 values)": {"r²SCAN": 4.23, "LAK": 3.95, "HSE06": 4.44}}}, "the size of ⁶⁷Zn's C_Q at a metal with a share of the trapped electrons at charge −1 (with two electrons trapped on metals), in MHz": {"values": 6, "how_many_of_those_are_of_a_form_that": {"is shallow in r²SCAN, and may ionise in a larger cell": 5, "leaves a lasting rearrangement of the film": 3, "is of a sort that in HSE06 is almost never as stable as charge +1, except in Ga-rich films with no In": 6, "relaxes to another structure in HSE06": 1, "lies over another that a wider search found at its site": 1}, "mean": {"r²SCAN": 21.4, "LAK": 21.7, "HSE06": 22.3}, "standard_deviation": {"r²SCAN": 6.8, "LAK": 6.6, "HSE06": 6.9}, "least": {"r²SCAN": 13.8, "LAK": 14.7, "HSE06": 14.9}, "most": {"r²SCAN": 30.4, "LAK": 30.0, "HSE06": 31.7}}, "the size of ⁶⁷Zn's C_Q at the most changed metal within 4 Å at charge +1, in MHz": {"values": 14, "how_many_of_those_are_of_a_form_that": {"leaves a lasting rearrangement of the film": 4, "lies over another that a wider search found at its site": 1, "relaxes to another structure in HSE06": 2}, "mean": {"r²SCAN": 26.2, "LAK": 26.7, "HSE06": 26.7}, "standard_deviation": {"r²SCAN": 10.4, "LAK": 10.5, "HSE06": 10.5}, "least": {"r²SCAN": 11.7, "LAK": 12.0, "HSE06": 12.0}, "most": {"r²SCAN": 49.2, "LAK": 49.6, "HSE06": 50.3}, "mean_by_the_atom's_neighbours,_or_for_a_hydroxyl's_H_by_its_O's": {"4 O (9 values)": {"r²SCAN": 26.3, "LAK": 26.8, "HSE06": 26.9}, "5 O (4 values)": {"r²SCAN": 20.3, "LAK": 20.8, "HSE06": 20.5}}}, "the size of ⁶⁷Zn's C_Q at the nearest metal to an H on metal at charge −1, in MHz": {"values": 16, "how_many_of_those_are_of_a_form_that": {"is of a sort that usually isn't the lowest at this charge": 16, "lies over another that a wider search found at its site": 1, "leaves a lasting rearrangement of the film": 4, "is shallow in r²SCAN, and may ionise in a larger cell": 1}, "mean": {"r²SCAN": 18.9, "LAK": 19.3, "HSE06": 19.7}, "standard_deviation": {"r²SCAN": 4.4, "LAK": 4.3, "HSE06": 4.4}, "least": {"r²SCAN": 9.1, "LAK": 9.7, "HSE06": 9.8}, "most": {"r²SCAN": 27.1, "LAK": 27.1, "HSE06": 27.5}, "mean_by_the_atom's_neighbours,_or_for_a_hydroxyl's_H_by_its_O's": {"3 O and 1 H (11 values)": {"r²SCAN": 19.5, "LAK": 19.7, "HSE06": 20.1}, "4 O and 1 H (4 values)": {"r²SCAN": 17.1, "LAK": 17.7, "HSE06": 18.0}}}}